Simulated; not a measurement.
{"formula": "FeSe", "space_group": "P4/nmm", "property": "sound speeds, the Debye temperature, and rough estimates of the thermal conductivity", "method": {"name": "Christoffel's equation for sound, starting from the crystal as relaxed in r²SCAN", "program": "VASP 6.6.1", "run_in": "r²SCAN", "by_quantity": ["Debye temperature, longitudinal speed of sound, transverse speed of sound: r²SCAN, from the elastic constants"], "in_general": "The elastic constants, from strained cells in the ground state's own method, give the speeds and the Debye temperature. Cahill's model gives the conductivity of a glass, and Slack's formula a rough one for the crystal, with no scattering calculated and the anharmonicity guessed from Poisson's ratio. In our test on 51 measured crystals, with r²SCAN's elastic constants, Slack's was typically off by a factor of 2.6, either way. The ground state's own program gives the stresses. Our own scripts fit the elastic constants to them, and apply the published formulas.", "caveats": ["r²SCAN has no long-range dispersion forces, so any speed that rests on contacts between neutral layers, chains or molecules is unsure."]}, "notes": ["r²SCAN has no long-range dispersion forces, so any speed that rests on contacts between neutral layers, chains or molecules is unsure."], "values": {"longitudinal_sound_speed_of_a_polycrystal_in_km/s": 2.74, "shear_sound_speed_of_a_polycrystal_in_km/s": 1.66, "Debye_mean_of_the_sound_speeds_in_km/s": 1.62, "highest_sound_speed_in_any_direction_in_km/s": 4.09, "lowest_sound_speed_in_any_direction_in_km/s": 1.16, "acoustic_impedance_of_a_polycrystal_in_MRayl": 13.7, "Debye_temperature_from_the_elastic_constants_in_K": 171, "least_lattice_thermal_conductivity_at_300_K_by_Cahill's_model_in_W/(m_K)": 0.42, "lattice_thermal_conductivity_at_300_K_by_Slack's_formula_in_W/(m_K)": 2.4}, "structure": {"origin_choice": 2, "cell": {"a": 3.931, "c": 5.771}, "sites": [["Fe", "2a", 0.75, 0.25, 0], ["Se", "2c", 0.25, 0.25, 0.2478]], "relaxed_in": "r²SCAN", "starting_structure": "a measured one from the Crystallography Open Database"}, "notes_on_the_results": {"notes": ["Sound, from the elastic constants by VASP's r²SCAN: in a polycrystal 2.74 km/s lengthwise and 1.66 in shear, from a bulk modulus of 19.1 GPa, a shear modulus of 13.9 GPa and a density of 5.02 g/cm³. Its acoustic impedance is 13.7 MRayl.", "The three waves' speeds in km/s are 3.68, 2.73 and 1.16 along a; 1.67, 1.16 and 1.16 along c. Over all directions they range from 1.16 to 4.09.", "Debye temperature: 171 K, from a mean speed of 1.62 km/s, which is over the single crystal's directions and weights the slowest waves most.", "Cahill's model gives 0.42 W/(m K) at 300 K for the conductivity that its lattice would have as a glass, which is roughly the least that it could have.", "Slack's formula gives 2.4 W/(m K) at 300 K, for 4 atoms in the primitive cell and a Grüneisen parameter of 1.31, which is only guessed from Poisson's ratio, 0.21. No scattering of phonons was calculated."]}, "run_times": {"this_calculation": ["The learned potential PET-OMat, finite-difference Hessian to precondition DFT's relaxation, 7 runs (8 atoms): 9 to 11 s each on 4 vCPUs (Intel Xeon), summing to 68 s.", "VASP, r²SCAN relaxation in a fixed cell for the elastic constants, 6 runs (8 atoms, 320 k-points, spin-polarised): from 16 min (4 steps) to 27 min (5 steps) on 32 vCPUs, summing to 2.1 h.", "VASP, r²SCAN relaxation in a fixed cell for the elastic constants (8 atoms, 320 k-points, spin-polarised, 2 steps): 9.8 min on 16 vCPUs (AMD EPYC).", "Together these used 70 vCPU-hours."]}}